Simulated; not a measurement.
{"material": "GeP3", "space_group": "R-3m (166)", "method": "Plane-wave PAW DFT in our DFT code, on a perfect, fully ordered crystal, which may really be disordered, or stable only at another pressure or temperature. The main method, r²SCAN, relaxed it at 0 K within its space group, and searched its primitive cell for a lower electronic or magnetic state. Its Fermi surface is in r²SCAN, PBEsol, LAK (the meta-GGA of Lebeda, Aschebrock and Kümmel), HSE06 and r²SCAN with spin–orbit coupling, all from that structure and any moments, with no further search. Spin–orbit coupling is left out unless it's named. The interpolated bands were cut into sheets at a row of energies, for a thermal mean at 295 K, and Chambers's formula was summed over the electrons' semiclassical orbits on them, without magnetic breakdown. Except in any section on phonons, the scattering isn't calculated. Every state is assumed to have either the same mean free path λ or the same relaxation time, whose size then cancels from the weak-field Hall coefficient.", "definitions": "The Hall tensor R is that of E = (R B) × J, and is negative for electrons. Its mean is a third of its trace. The Hall density is 1/|eR|, from that mean, and counts the carriers only for a single round pocket. ρλ is the resistivity times an equal path, and its mean is that of the mean conductivity. The Hall mobility is the size of the mean R over the mean resistivity, so in an anisotropic metal it mixes directions. It's left out where the anisotropy is extreme, or puts it above the mobility for every choice of axes. The ballistic conductance is per area of the named plane. x lies along a, y in the plane of a and b, and z at right angles to both.", "tests": "Our tests, as shares of a Hall tensor's largest component (or of 0.5e-10 m³/C, if that is more), for assumed scattering: in the main method, finer meshes and sheets moved about 4,000 metals' tensors at 0 K by a median 0.3%, about one in 100 by over 10%, and the worst by 56%. Our own sum over the triangles stands in for the orbits where the usual sheets failed, where ρλ differs over tenfold between directions, or where the tensors at 0 and 295 K lie very far apart. In PBEsol, VASP with BoltzTraP2 repeated 131 cells of up to 8 atoms within a median 2.5% for equal paths and 5% for equal times, though a tenth were over about 20% off, and the worst 73%. The finer settings moved the mean transverse magnetoresistance at 100 T nm by a median 0.3% of itself and up to 20%, where it's over 0.001%. HSE06's k-mesh is twice as coarse as the others', and neither it nor the phonons' meshes were tested.", "lab_check": "Our Hall coefficients missed their lab check, which was fixed beforehand for equal paths. In 15 nonmagnetic compounds at room temperature, two of them silicides and none an aluminide, the main method's differed from the measured ones by a median 59%, with one sign wrong, and 5 of 14 elements' signs were wrong too. For equal times the compounds' differed by 57%, with no sign wrong. With the phonons' own scattering they differed by 39%, with no sign wrong, in the 14 that gave a value. Most of the measurements are of films or were read off figures, and three doubtful ones were left out. Other studies of three of our worst misses, which we looked for only afterwards, differ from those used by up to tenfold and lie nearer to ours, so these figures may overstate our errors up to twofold.", "series": ["Crystals in R-3m with 6 P and 2 X in the primitive cell: Hall coefficients"], "with_the_phonons'_scattering": {"method": "The linearised Boltzmann equation was solved at 295 K, at each functional's own 0 K lattice and without spin–orbit coupling, with harmonic phonons and their couplings from density-functional perturbation theory. It leaves out thermal expansion, anharmonicity, defects and all other scattering. The mean free path is ρλ over the resistivity, averaged over three axes.", "by_method": {"r²SCAN": {"Hall_coefficient_1e-10_m3_C": {"field along a": -6.45, "field along c": -5.21, "mean": -6.04}, "resistivity_uohm_cm": {"along a": 28.1, "along c": 13.5, "mean": 20.7}, "mean_free_path_nm": 10.3, "Hall_mobility_cm2_V_s": 29.0, "cell_lengths_A": [7.056, 7.056, 10.168]}}, "the_resistivity's_lab_check": "This method missed its lab check. At room temperature the main method differed from the measured phonon-limited resistivities of 10 compounds by a factor of 1.6 on average (7 too low). Studies of one compound can differ by 70%. It differed from 16 less certain values, most of which include defects' resistance, by a factor of 1.9 on average (15 too low)."}, "Hall_coefficient_at_295_K_for_assumed_scattering_1e-10_m3_C": {"r²SCAN": {"equal_mean_free_paths": {"field along a": -2.19, "field along c": -2.29, "mean": -2.22}, "equal_relaxation_times": {"field along a": -5.4, "field along c": -4.6, "mean": -5.13}}, "PBEsol": {"equal_mean_free_paths": {"field along a": -2.03, "field along c": -2.56, "mean": -2.2}, "equal_relaxation_times": {"field along a": -5.14, "field along c": -4.49, "mean": -4.93}}, "LAK": {"equal_mean_free_paths": {"field along a": -2.33, "field along c": -2.0, "mean": -2.22}, "equal_relaxation_times": {"field along a": -5.65, "field along c": -4.77, "mean": -5.36}}, "HSE06": {"equal_mean_free_paths": {"field along a": -2.26, "field along c": -2.28, "mean": -2.26}, "equal_relaxation_times": {"field along a": -5.58, "field along c": -4.82, "mean": -5.32}}, "r²SCAN with spin–orbit coupling": {"equal_mean_free_paths": {"field along a": -2.19, "field along c": -2.29, "mean": -2.22}, "equal_relaxation_times": {"field along a": -5.39, "field along c": -4.6, "mean": -5.13}}}, "its_mean_for_equal_paths": {"sign": "All 5 methods with a value have it negative, though they share that assumption.", "range_across_methods_1e-10_m3_C": 0.06, "as_percent_of_their_mean_size": 2.7}, "from_that_mean": {"r²SCAN": {"sign": "as of electrons", "Hall_density_1e22_per_cm3": 2.81, "Hall_density_per_atom": 0.513, "Hall_mobility_for_each_nm_of_path_cm2_V_s": 1.01}, "PBEsol": {"sign": "as of electrons", "Hall_density_1e22_per_cm3": 2.83, "Hall_density_per_atom": 0.517, "Hall_mobility_for_each_nm_of_path_cm2_V_s": 1.04}, "LAK": {"sign": "as of electrons", "Hall_density_1e22_per_cm3": 2.81, "Hall_density_per_atom": 0.513, "Hall_mobility_for_each_nm_of_path_cm2_V_s": 0.988}, "HSE06": {"sign": "as of electrons", "Hall_density_1e22_per_cm3": 2.76, "Hall_density_per_atom": 0.504, "Hall_mobility_for_each_nm_of_path_cm2_V_s": 1.02}, "r²SCAN with spin–orbit coupling": {"sign": "as of electrons", "Hall_density_1e22_per_cm3": 2.81, "Hall_density_per_atom": 0.513, "Hall_mobility_for_each_nm_of_path_cm2_V_s": 1.01}}, "by_band_in_r²SCAN_for_equal_paths": {"about": "The bands near the Fermi level, upwards in energy, but for those with next to no part. Two that a screw axis sticks together on a face of the zone count as one.", "bands": [{"percent_of_the_conductivity": 53.8, "part_of_the_mean_Hall_coefficient_1e-10_m3_C": 0.939}, {"percent_of_the_conductivity": 46.2, "part_of_the_mean_Hall_coefficient_1e-10_m3_C": -3.16}]}, "magnetoresistance": {"about": "The rise of the resistivity in a field, in % and to no finer than 0.001, for equal paths. It depends only on the field times the path. A mean is over fields and currents along x, y and z. These values have no lab check.", "transverse_mean": {"r²SCAN": {"100 T nm": 0.69, "1000 T nm": 24.0}, "PBEsol": {"100 T nm": 0.79, "1000 T nm": 27.0}, "LAK": {"100 T nm": 0.58, "1000 T nm": 21.0}, "HSE06": {"100 T nm": 0.63, "1000 T nm": 23.0}, "r²SCAN with spin–orbit coupling": {"100 T nm": 0.69, "1000 T nm": 24.0}}, "longitudinal_mean": {"r²SCAN": {"100 T nm": 0.38, "1000 T nm": 15.0}, "PBEsol": {"100 T nm": 0.42, "1000 T nm": 16.0}, "LAK": {"100 T nm": 0.33, "1000 T nm": 14.0}, "HSE06": {"100 T nm": 0.35, "1000 T nm": 14.0}, "r²SCAN with spin–orbit coupling": {"100 T nm": 0.38, "1000 T nm": 15.0}}, "in_r²SCAN_at_100_T_nm": {"field along x": {"current along x": 0.48, "current along y": 1.1, "current along z": 0.26}, "field along y": {"current along x": 1.1, "current along y": 0.49, "current along z": 0.26}, "field along z": {"current along x": 0.7, "current along y": 0.7, "current along z": 0.17}}}, "Fermi_surface": {"r²SCAN": {"rho_lambda_1e-16_ohm_m2": {"along a": 26.2, "along c": 16.5, "mean": 21.9}, "mean_speed_1e5_m_s": 8.53, "ballistic_conductance_1e15_S_m2": {"(0001)": 0.405, "(10-10)": 0.293, "(11-20)": 0.301, "(10-11)": 0.326}}, "PBEsol": {"rho_lambda_1e-16_ohm_m2": {"along a": 24.7, "along c": 16.6, "mean": 21.2}, "mean_speed_1e5_m_s": 8.17, "ballistic_conductance_1e15_S_m2": {"(0001)": 0.41, "(10-10)": 0.31, "(11-20)": 0.317, "(10-11)": 0.333}}, "LAK": {"rho_lambda_1e-16_ohm_m2": {"along a": 27.5, "along c": 16.5, "mean": 22.5}, "mean_speed_1e5_m_s": 8.54, "ballistic_conductance_1e15_S_m2": {"(0001)": 0.4, "(10-10)": 0.28, "(11-20)": 0.29, "(10-11)": 0.321}}, "HSE06": {"rho_lambda_1e-16_ohm_m2": {"along a": 26.7, "along c": 16.6, "mean": 22.2}, "mean_speed_1e5_m_s": 9.28, "ballistic_conductance_1e15_S_m2": {"(0001)": 0.401, "(10-10)": 0.289, "(11-20)": 0.298, "(10-11)": 0.324}}, "r²SCAN with spin–orbit coupling": {"rho_lambda_1e-16_ohm_m2": {"along a": 26.2, "along c": 16.5, "mean": 21.9}, "mean_speed_1e5_m_s": 8.53, "ballistic_conductance_1e15_S_m2": {"(0001)": 0.405, "(10-10)": 0.293, "(11-20)": 0.301, "(10-11)": 0.326}}}, "at_0_K": {"Hall_coefficient_1e-10_m3_C": {"r²SCAN": {"equal_mean_free_paths": {"field along a": -2.19, "field along c": -2.28, "mean": -2.22}, "equal_relaxation_times": {"field along a": -5.4, "field along c": -4.58, "mean": -5.12}}}, "largest_change_of_a_component_with_finer_meshes_and_sheets_in_r²SCAN": {"equal_mean_free_paths": {"1e-10_m3_C": 0.005, "percent_of_the_largest_component": 0.2}, "equal_relaxation_times": {"1e-10_m3_C": 0.005, "percent_of_the_largest_component": 0.1}}}, "copper_calculated_likewise": {"Hall_coefficient_at_295_K_1e-10_m3_C": {"with_the_phonons'_scattering": {"r²SCAN": -0.399, "PBEsol": -0.389, "RPBE": -0.477}, "equal_mean_free_paths": {"r²SCAN": -0.357, "PBEsol": -0.358, "LAK": -0.35, "HSE06": -0.375}, "equal_relaxation_times": {"r²SCAN": -0.452, "PBEsol": -0.453, "LAK": -0.444, "HSE06": -0.472}}, "transverse_magnetoresistance_at_100_T_nm_percent": {"r²SCAN": 0.027, "PBEsol": 0.027, "LAK": 0.027, "HSE06": 0.028}}, "structure_in_r²SCAN": {"conventional_cell": {"lengths_A": [7.0556, 7.0556, 10.1679], "angles_deg": [90.0, 90.0, 120.0]}, "primitive_vectors_A": [[3.5278, 2.0368, 3.3893], [-3.5278, 2.0368, 3.3893], [0.0, -4.0736, 3.3893]], "fractional_sites": [["Ge", 0.2361, 0.2361, 0.2361], ["Ge", 0.7639, 0.7639, 0.7639], ["P", 0.7113, 0.2337, 0.7113], ["P", 0.7113, 0.7113, 0.2337], ["P", 0.2337, 0.7113, 0.7113], ["P", 0.2887, 0.7663, 0.2887], ["P", 0.7663, 0.2887, 0.2887], ["P", 0.2887, 0.2887, 0.7663]]}, "run_times": ["r²SCAN relaxation of the crystal, with a search for lower electronic states, in our DFT code (8 atoms): 69 s on 32 vCPUs (Intel Xeon).", "r²SCAN Fermi sheets at 295 K, with their orbits in a magnetic field, in our DFT code (8 atoms): 81 s on 16 vCPUs (AMD EPYC 9755).", "r²SCAN Fermi sheets at 0 K, with their orbits in a magnetic field, in our DFT code, 2 runs (8 atoms): 9 to 36 s each on 16 vCPUs (AMD EPYC, AMD EPYC 9755).", "PBEsol Fermi sheets at 295 K, with their orbits in a magnetic field, in our DFT code (8 atoms): 62 s on 16 vCPUs (Intel Xeon).", "LAK Fermi sheets at 295 K, with their orbits in a magnetic field, in our DFT code (8 atoms): 43 s on 16 vCPUs (AMD EPYC 9755).", "HSE06 Fermi sheets at 295 K, with their orbits in a magnetic field, in our DFT code (8 atoms): 31 s on 16 vCPUs (AMD EPYC).", "r²SCAN with spin–orbit coupling Fermi sheets at 295 K, with their orbits in a magnetic field, in our DFT code (8 atoms): 49 s on 16 vCPUs (AMD EPYC).", "r²SCAN phonons and their Hall coefficient, in our DFT code (8 atoms): 565 s on 32 vCPUs (AMD EPYC)."]}